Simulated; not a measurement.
{"formula": "CH3N5", "space_group": "P2_12_12_1", "property": "effective masses", "method": {"name": "r²SCAN+rVV10 without spin–orbit coupling or phonons, as the bare bands' conductivity masses, averaged over each edge's carriers at 300 K", "program": "The DFT code and BoltzTraP2 26.3.1"}, "notes": ["A carrier's mass is the harmonic mean over directions.", "The distance to the next band is the least at one k-point, among the states within 0.1 eV of the edge.", "Values are capped at 50 mₑ. A heavier mass is only rough, and the interpolation's noise can make it far too light.", "Coordinates of k are in the reciprocal axes of the conventional cell.", "The remaining notes are on the crystal's structure and ground state.", "In a crystal of molecules, the gap in r²SCAN+rVV10 was typically 35 to 45% narrower than by G₀W₀ in our tests."], "caution": "Some of these results are doubtful; see the notes after them.", "values": {"electron_mass_mₑ": 2.1, "electron_masses_by_direction_mₑ": {"along b": 1.0, "along a": 2.1, "along c": "over 50"}, "electron_density_of_states_mass_mₑ": 3.7, "effective_density_of_conduction_states_at_300_K_per_cm3": 1.8e+20, "conduction_bottom_at": "zone-boundary point k = (0.5, 0, 0)", "distance_to_the_next_conduction_band_eV": 0.0, "hole_mass_mₑ": 11, "hole_masses_by_direction_mₑ": {"along b": 7.7, "along c": 12, "along a": 21}, "hole_density_of_states_mass_mₑ": 12, "effective_density_of_valence_states_at_300_K_per_cm3": 1.1e+21, "valence_top_at": "near k = (0.2, 0, 0)", "distance_to_the_next_valence_band_eV": 0.0}, "structure": {"cell": {"a": 3.487, "b": 5.07, "c": 17.748}, "sites": [["C", "4a", 0.1067, 0.1084, 0.3973], ["H", "4a", 0.155, 0.5021, 0.0052], ["H", "4a", -0.0504, 0.7407, 0.4339], ["H", "4a", 0.19, 0.1241, 0.8044], ["N", "4a", -0.0247, 0.9343, 0.4473], ["N", "4a", 0.1412, 0.7173, 0.7958], ["N", "4a", 0.2224, 0.5328, 0.8424], ["N", "4a", 0.2463, 0.9459, 0.829], ["N", "4a", 0.1216, 0.3703, 0.4066]], "relaxed_in": "r²SCAN+rVV10", "starting_structure": "a measured one from the Crystallography Open Database"}, "ground_state": {"method": "r²SCAN+rVV10", "program": "dft", "energy_above_hull_meV_per_atom": 214, "magnetic_order": "none"}, "notes_on_the_results": {"notes": ["Electrons, whose edge lies at the zone-boundary point k = (0.5, 0, 0): 1.03 mₑ along b, 2.14 along a and 88000 along c, with a harmonic mean of 2.09. Their density-of-states mass, with all bands and valleys, is 3.66 mₑ. Two bands meet at the edge, to within 5 meV.", "A check of the slopes at some points suggests that the interpolation makes the holes about 10% too heavy.", "The remaining notes are on the crystal's structure and ground state.", "Its volume ends 7% smaller than in the measured structure from which it began. The calculation leaves out thermal and zero-point expansion."], "on_the_method": {"known_error": "We have no test on crystals of molecules or on bands as narrow as its holes', whose masses depend strongly on the functional, and whose real carriers often hop as small polarons."}}, "run_times": {"this_property": ["r²SCAN+rVV10 single point with band energies, 5 runs (36 atoms, 30 k-points): from 9 s (bands at 44 k-points) to 1.8 min (bands at 190 k-points) on 16 vCPUs, summing to 3.8 min.", "r²SCAN+rVV10 single point with band energies (36 atoms, 30 k-points, bands at 2 k-points): 33 s on 4 vCPUs (Intel Xeon).", "BoltzTraP2, band interpolation and Boltzmann transport (36 atoms, 6 bands, 338 irreducible k-points): 4 s on 4 vCPUs (AMD EPYC).", "Together these used 64 vCPU-minutes."]}}